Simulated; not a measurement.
{"formula": "Li2AgAsI6", "space_group": "R3", "property": "relaxed structure and formation energy", "method": {"name": "r²SCAN+rVV10", "program": "our DFT code"}, "notes": ["A learned potential took the relaxation's first steps, and DFT finished it. No distortion of lower symmetry was looked for, except any that an order of spins or orbitals brings, so the crystal may be unstable against one.", "The values with spin–orbit coupling rest on a further run, with no atom moved. All the others leave it out. In our tests on six compounds, our DFT code and VASP differed by 0.01 eV per atom on average in the coupling's effect on the formation energy.", "The hull is built from a list of measured and predicted phases of these elements, in the same method. Most of those were relaxed by a learned potential and then loosely by DFT, which in a few left the potential's cell as it was.", "In our tests the cohesive energies of 22 transition metals missed by 0.4 eV per atom on average, and a compound carries its elements' errors in proportion.", "A label such as Li1 counts that element's sites, in the structure's order.", "The formation energy is relative to bcc Li, fcc Ag, grey As and solid I₂.", "Our list of phases has no other structure of this formula, so none was compared.", "r²SCAN+rVV10 puts Cu's and Ag's filled d levels too high, so such a compound's gap is typically 1 to 2 eV too narrow, and can close."], "structure": {"cell": {"a": 7.321, "c": 20.223}, "sites": [["Li", "3a", 0, 0, 0], ["Li", "3a", 0, 0, 0.4903], ["Ag", "3a", 0, 0, 0.1821], ["As", "3a", 0, 0, 0.6731], ["I", "9b", 0.0081, 0.6903, 0.5875], ["I", "9b", 0.0158, 0.335, 0.7524]], "relaxed_in": "r²SCAN+rVV10", "before_relaxation": {"source": "a calculated one from the Alexandria database", "space_group": "R3", "cell": {"a": 7.444, "c": 20.436}, "sites": [["Li", "3a", 0, 0, 0], ["Li", "3a", 0, 0, 0.4904], ["Ag", "3a", 0, 0, 0.1845], ["As", "3a", 0, 0, 0.6738], ["I", "9b", 0.0073, 0.6942, 0.5873], ["I", "9b", 0.0208, 0.3366, 0.7521]]}}, "values": {"formation_energy_eV_per_atom": -0.649, "energy_above_hull_meV_per_atom": 30, "cohesive_energy_eV_per_atom": 2.47, "band_gap_eV": 1.86, "gap_is_direct": false, "least_direct_gap_eV": 2.11, "density_g_per_cm3": 5.08, "volume_Å3_per_atom": 31.29, "magnetic_order": "none", "formation_energy_with_spin_orbit_eV_per_atom": -0.637, "band_gap_with_spin_orbit_eV": 1.77, "least_direct_gap_with_spin_orbit_eV": 2.01, "dimensions_of_bonding": 3, "is_polar": true, "nearest_neighbours_Å": {"As–I": 2.88, "Li–I": 2.93, "Ag–I": 2.94}, "neighbours": {"Li1": "6 I (3 at 2.94 and 3 at 2.95 Å) [LiI₆ octahedron, angles 86 to 93°]", "Li2": "6 I (3 at 2.93 and 3 at 3.02 Å) [LiI₆ octahedron, angles 82 to 98°]", "Ag": "6 I (3 at 2.94 and 3 at 3.07 Å) [AgI₆ octahedron, angles 84 to 98°]", "As": "6 I at 2.88 Å [AsI₆ octahedron]", "I1": "1 As at 2.88 Å, 1 Ag at 2.94 Å and 2 Li at 2.95 and 3.02 Å", "I2": "1 As at 2.88 Å, 2 Li at 2.93 and 2.94 Å and 1 Ag at 3.07 Å"}, "shortest_distances_of_other_pairs_Å": {"Li–Ag": 3.68}, "lowest_mixture_of_other_formulas": [{"formula": "AsI3", "space_group": "R-3", "share_of_atoms": 0.4, "formation_energy_eV_per_atom": -0.198, "structure_is_from": "the Materials Project"}, {"formula": "LiI", "space_group": "Fm-3m", "share_of_atoms": 0.4, "formation_energy_eV_per_atom": -1.365, "structure_is_from": "the Materials Project"}, {"formula": "AgI", "space_group": "P6_3mc", "share_of_atoms": 0.2, "formation_energy_eV_per_atom": -0.269, "structure_is_from": "the Materials Project"}], "energy_above_that_mixture_meV_per_atom": 30}, "notes_on_the_results": {"notes": ["Through its 6 I, Li1 shares a face with 1 Ag, edges with 3 As, and corners with 6 Li (Li–I–Li 128 to 136°) and 3 Ag. Through its 6 I, Li2 shares a face with 1 As, edges with 3 Ag, and corners with 6 Li (Li–I–Li 128 to 136°) and 3 As. Through its 6 I, Ag shares a face with 1 Li, edges with 3 Li, and corners with 3 Li and 6 As. Through its 6 I, As shares a face with 1 Li, edges with 3 Li, and corners with 3 Li and 6 Ag.", "No moments survive from a start with parallel spins.", "The band gap is indirect, from the zone-boundary point k = (0, 0.5, 1) to the zone-boundary point k = (0.5, 0, 0.5). The least direct gap lies at the zone-boundary point k = (0, 0.5, 1). Here k is in the reciprocal axes of the conventional cell."], "on_the_method": {"known_error": "On compounds with a large volume per atom in our tests, it missed measured formation enthalpies by 0.06 eV per atom and volumes by 1.7% on average. Its competing phases and elements may have used any of our builds. Put on one zero, their energies agreed within 0.13 meV per atom in nine of ten, but about one magnetic run in fifty ended in another state."}}, "run_times": {"relaxation_and_ground_state": ["The learned potential PET-MAD, first guess at the structure, which DFT may not use (10 atoms): 16 s on 4 vCPUs (Intel Xeon).", "Our DFT code, r²SCAN+rVV10 single point, 3 runs (10 atoms): from 14 s (25 k-points) to 25 s (3×3×3 k-mesh, spin-polarised) on 4 vCPUs (Intel Xeon), summing to 60 s.", "Our DFT code, r²SCAN+rVV10 relaxation (10 atoms, 3×3×3 k-mesh, 6 steps): 27 s on 4 vCPUs (Intel Xeon).", "Our DFT code, r²SCAN+rVV10 single point with band energies, 2 runs (10 atoms, 50 k-points): 13 s (bands at 46 k-points) and 15 s (bands at 52 k-points) on 16 vCPUs (Intel Xeon).", "Our DFT code, r²SCAN+rVV10 single point with band energies (10 atoms, 50 k-points, bands at 15 k-points): 22 s on 4 vCPUs (Intel Xeon).", "Our DFT code, r²SCAN+rVV10+SOC single point with band energies (10 atoms, 25 k-points, bands at 9 k-points): 16 s on 16 vCPUs (Intel Xeon).", "Together these used 20 vCPU-minutes."]}}